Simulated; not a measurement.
{"material": "amorphous SiO₂/largely crystalline HfO₂ with an oxide layer of 50% Al and 50% Ta, at 10.9×10¹⁴ cations/cm²", "family": "thinner and thicker dipole layers between amorphous silica and largely crystalline hafnia", "design": {"dopant": "Ta", "codopant": "Al", "share": 50, "cations": 12}, "added_cations_1e14_per_cm2": {"Al": 5.44, "Ta": 5.44}, "method": "Learned potentials made this structure. NEP89 quenched the two films, and PET-MAD relaxed them, and then, with every mass set to 25 u, melted the middle of the stack at 5000 K, held it at 3200 K for 4.5 ps, cooled it to 1400 K in 9 ps and then to 100 K, and relaxed it. r²SCAN at 500 eV (PAW, Γ point, dipole correction) then relaxed it for up to 12 steps, towards 0.12 eV/Å. Atoms tagged 0 stayed where the potentials put them, and those tagged 2 moved as one body. The undoped stacks' and crystalline oxides' values were calculated beforehand in the DFT code, with the same PAW files. A threshold shift is the vacuum step of a blank, which is the same stack with a layer of HfO₂, less this stack's. The blank's layer has as many cations as this one. What HSE06 adds to the blank is taken from a blank with eight. No cell was tested for whether bonds still join the silica to the hafnia.", "check_against_measurements": "At this dose the method failed its check. With La, Al and Y, mean shifts from the blank were 0.37 V off, where predicting no shift gives 0.29, though the three came out in the measured order. From the stack with no layer, which wasn't the check's zero, they were 0.20 V off. The measured values were interpolated or scaled from other doses, and the other elements and quantities are unchecked at this one. Measured with Al alone, in other stacks: +40 mV for each 10¹⁴/cm² (Suarez-Segovia et al., IEEE Electron Device Letters), and +0.12 V for 0.56 nm of its oxide (Zheng et al., IEEE Transactions on Electron Devices, 2022). Measured with Ta alone, in other stacks: about +0.1 V from a cap of unknown dose (Sato et al., VLSI Symposium 2008).", "limits": "There is no silicon channel, gate metal or fixed charge, and the layer was put at the interface by hand. The potentials have no explicit long-range electrostatics. PET-MAD's energies favour large dipoles more than r²SCAN's do, so it probably exaggerates differences between layers. The slab's free faces can set its gap. The melt's height is fixed by an assumed volume for each oxide, which the added thickness mostly repeats.", "note": "This is one small glass. Its step scatters from glass to glass by 0.6 to 1.2 V, depending on the layer, so only the mean of many is a prediction. A state's shares are as the DFT code divides it among the atoms, and another division would give other shares.", "zero_of_the_shifts": "The blank only adds HfO₂ to HfO₂, which should shift nothing, yet its vacuum step lies 0.41 ± 0.05 V from that of the stack with no layer, for an unknown cause. So the zero of these shifts is unsure by about that much, and those from the blank were mostly more negative than the measured ones.", "threshold_shift_of_all_cells_V": {"mean": 0.024, "standard_error": 0.073, "cells": 128, "mean_from_the_stack_with_no_layer": 0.434}, "r2SCAN": {"vacuum_step_hafnia_less_silica_eV": -1.235, "slab_gap_eV": 3.955, "highest_filled_state_shares": {"Si": 0.0, "O": 0.95, "Hf": 0.05, "Ta": 0.0, "Al": 0.0}, "lowest_empty_state_shares": {"Si": 0.01, "O": 0.34, "Hf": 0.08, "Ta": 0.57, "Al": 0.01}, "threshold_shift_V": -0.269, "largest_force_left_eV_per_angstrom": 0.107, "dopants": {"Al": {"effective_coordination_number": 4.13, "oxygen_bond_angstrom": 1.784, "share_of_its_oxygens_on_Si": 0.35, "share_of_its_oxygens_on_Hf": 0.5}, "Ta": {"effective_coordination_number": 4.86, "oxygen_bond_angstrom": 1.932, "share_of_its_oxygens_on_Si": 0.3, "share_of_its_oxygens_on_Hf": 0.6}}, "Si_O_Si_bridges": 39, "oxygens_on_one_Si": 18, "O_O_bonds": 0}, "structure_from_the_learned_potentials": {"cell_angstrom": [10.5, 10.5, 30.0], "elements": "Si O Si O O O O O O Si O O Si O O O Si O O O Si O O O Si O O O O O Si O Si Si Si Si Si Si O O O O O Si Si O O O Si O O Si O Si Si O O Si O Si O O O O Si O O O O O Si O O Hf O O O O O O O O Hf Hf O Hf O O Hf O O O O O O O O O Hf Hf Hf Hf Hf Hf Hf O Hf O O O O O Hf Hf Hf Hf O O O Hf O O O Hf O O O Hf O O O O O Hf Hf O O O O Hf O Hf O O O O O O O Ta O O Ta Al O O Al Ta O O Ta O Al Al O O O O Ta Al O Ta O O O O O Al O O", "tags": "001010011000010001111111000001010000111000110110110101100110010001101110211221221112112121212112221212111221111211212211222211222212122112121221111111111111111111111111111111111111", "positions_angstrom": [[4.132, 8.754, 5.756], [2.688, 8.373, 5.054], [7.201, 7.708, 13.932], [7.721, 10.191, 6.117], [6.555, 8.947, 14.877], [3.812, 10.216, 6.364], [1.936, 1.716, 5.874], [3.737, 3.301, 9.781], [5.62, 0.2, 12.76], [5.612, 3.394, 6.468], [0.353, 2.418, 7.964], [10.269, 0.332, 6.47], [8.254, 7.881, 8.291], [9.517, 2.769, 10.15], [8.756, 3.938, 7.726], [3.432, 5.638, 8.174], [9.342, 2.672, 8.557], [1.548, 1.866, 10.268], [0.062, 6.311, 12.518], [7.413, 5.717, 11.546], [4.854, 7.135, 10.3], [5.119, 5.575, 9.894], [7.534, 3.348, 12.824], [1.526, 6.538, 10.034], [0.407, 1.832, 6.426], [3.043, 1.366, 8.143], [9.001, 9.326, 8.274], [4.945, 4.82, 6.044], [0.233, 7.231, 5.375], [7.432, 8.149, 12.387], [9.237, 6.753, 5.814], [3.669, 7.827, 9.473], [8.638, 3.799, 6.099], [2.546, 6.866, 8.799], [3.883, 5.871, 6.619], [1.753, 7.31, 5.901], [1.219, 5.808, 11.481], [6.644, 4.304, 11.911], [3.856, 0.936, 10.884], [9.83, 2.774, 5.598], [2.514, 5.866, 5.724], [5.71, 3.415, 8.072], [0.22, 2.277, 12.474], [0.435, 2.791, 10.953], [7.04, 8.724, 5.898], [6.256, 7.866, 10.106], [4.023, 2.285, 13.285], [8.46, 1.379, 8.079], [5.181, 3.975, 9.52], [8.714, 7.381, 14.406], [4.424, 7.41, 6.644], [8.568, 6.664, 17.359], [5.634, 8.903, 5.094], [7.471, 7.252, 11.014], [0.441, 2.939, 13.93], [9.16, 6.843, 7.437], [8.917, 5.226, 5.386], [3.076, 1.817, 9.737], [8.567, 7.375, 9.832], [3.354, 1.25, 6.575], [6.888, 8.104, 7.419], [0.905, 4.31, 11.023], [7.098, 3.296, 5.802], [4.581, 2.198, 6.063], [8.854, 0.055, 7.229], [4.601, 7.346, 11.894], [6.302, 3.461, 10.568], [1.863, 7.658, 7.521], [4.705, 6.902, 16.602], [1.343, 0.423, 18.549], [4.189, 0.887, 12.505], [8.114, 7.74, 5.151], [9.184, 1.506, 24.892], [8.09, 2.668, 14.59], [8.14, 3.237, 19.438], [6.376, 1.503, 24.942], [9.185, 5.008, 24.89], [2.604, 4.922, 21.121], [1.446, 3.254, 23.13], [3.941, 8.504, 24.893], [7.812, 5.202, 21.268], [10.422, 4.889, 20.987], [2.701, 6.48, 16.465], [10.48, 10.252, 24.519], [6.76, 4.149, 15.315], [5.981, 2.766, 16.657], [3.936, 1.51, 24.888], [8.146, 1.529, 21.359], [7.813, 1.505, 23.419], [0.243, 1.195, 21.041], [3.977, 6.754, 22.933], [6.413, 10.388, 20.268], [9.191, 8.506, 24.892], [10.067, 10.482, 16.707], [8.413, 8.412, 21.203], [3.933, 5.008, 24.894], [6.374, 5.004, 24.943], [3.97, 3.261, 22.933], [1.317, 5.146, 19.326], [5.23, 6.755, 24.519], [0.343, 9.016, 17.959], [2.564, 5.006, 23.417], [9.723, 2.99, 20.819], [9.234, 6.574, 20.718], [3.881, 3.296, 20.783], [6.696, 3.255, 23.129], [10.482, 6.755, 24.514], [4.009, 2.55, 16.237], [1.856, 5.044, 17.415], [0.308, 9.26, 20.032], [0.248, 3.239, 19.041], [9.222, 3.254, 22.935], [2.056, 10.424, 20.49], [10.007, 1.896, 17.617], [7.812, 5.005, 23.418], [6.703, 4.727, 19.598], [9.224, 10.253, 22.935], [1.126, 5.005, 24.94], [0.184, 6.766, 19.259], [9.247, 10.242, 20.843], [1.125, 1.504, 24.946], [6.382, 8.506, 24.944], [6.699, 10.254, 23.127], [5.225, 3.255, 24.517], [6.062, 6.582, 14.243], [1.792, 8.265, 16.818], [6.7, 6.756, 23.132], [5.232, 10.253, 24.517], [1.449, 10.255, 23.13], [3.975, 10.252, 22.936], [5.816, 2.87, 20.358], [9.225, 6.756, 22.932], [9.136, 8.152, 17.54], [2.568, 8.506, 23.419], [2.562, 1.505, 23.42], [8.828, 0.742, 19.018], [5.896, 4.57, 17.675], [1.452, 6.757, 23.125], [9.468, 5.764, 16.36], [10.476, 3.254, 24.519], [2.846, 1.61, 21.323], [7.817, 8.505, 23.42], [1.132, 8.503, 24.942], [2.69, 8.504, 21.264], [6.38, 1.574, 15.069], [5.966, 1.443, 18.089], [3.37, 7.744, 14.468], [7.125, 6.83, 16.597], [8.374, 0.437, 14.115], [10.074, 6.036, 14.456], [2.571, 5.766, 12.41], [10.205, 1.883, 14.918], [2.489, 9.43, 14.759], [5.941, 8.187, 16.517], [8.355, 2.536, 16.688], [2.896, 6.63, 19.137], [5.208, 9.549, 19.254], [3.819, 6.9, 20.705], [5.21, 4.764, 12.583], [1.244, 6.375, 14.994], [7.021, 1.504, 19.621], [3.653, 10.446, 19.188], [9.883, 0.118, 14.95], [3.513, 3.247, 14.644], [3.098, 10.346, 13.263], [0.671, 9.576, 14.401], [4.006, 5.009, 15.012], [3.087, 0.028, 16.142], [4.169, 6.173, 13.303], [6.641, 0.112, 14.131], [1.407, 2.228, 16.87], [2.855, 1.44, 17.613], [1.839, 3.486, 14.328], [9.794, 4.141, 14.146], [5.007, 5.27, 20.556], [5.822, 9.346, 17.682], [8.141, 6.1, 18.87], [5.874, 5.582, 15.991], [5.139, 7.987, 20.102], [3.265, 2.78, 18.933]]}, "structure_after_r2SCAN": {"cell_angstrom": [10.5, 10.5, 30.0], "elements": "Si O Si O O O O O O Si O O Si O O O Si O O O Si O O O Si O O O O O Si O Si Si Si Si Si Si O O O O O Si Si O O O Si O O Si O Si Si O O Si O Si O O O O Si O O O O O Si O O Hf O O O O O O O O Hf Hf O Hf O O Hf O O O O O O O O O Hf Hf Hf Hf Hf Hf Hf O Hf O O O O O Hf Hf Hf Hf O O O Hf O O O Hf O O O Hf O O O O O Hf Hf O O O O Hf O Hf O O O O O O O Ta O O Ta Al O O Al Ta O O Ta O Al Al O O O O Ta Al O Ta O O O O O Al O O", "tags": "001010011000010001111111000001010000111000110110110101100110010001101110211221221112112121212112221212111221111211212211222211222212122112121221111111111111111111111111111111111111", "positions_angstrom": [[4.132, 8.754, 5.756], [2.688, 8.373, 5.054], [7.352, 7.577, 13.835], [7.721, 10.191, 6.117], [6.708, 8.834, 14.74], [3.812, 10.216, 6.364], [1.936, 1.716, 5.874], [3.776, 3.228, 9.839], [5.815, 0.064, 12.558], [5.612, 3.394, 6.468], [0.353, 2.418, 7.964], [10.269, 0.332, 6.47], [8.254, 7.881, 8.291], [9.546, 2.739, 10.147], [8.756, 3.938, 7.726], [3.432, 5.638, 8.174], [9.342, 2.672, 8.557], [1.591, 1.735, 10.267], [0.154, 6.158, 12.445], [7.513, 5.636, 11.455], [4.908, 7.068, 10.268], [5.133, 5.504, 9.883], [7.74, 3.266, 12.668], [1.524, 6.501, 10.008], [0.407, 1.832, 6.426], [3.043, 1.366, 8.143], [9.001, 9.326, 8.274], [4.945, 4.82, 6.044], [0.233, 7.231, 5.375], [7.545, 8.071, 12.305], [9.237, 6.753, 5.814], [3.693, 7.783, 9.501], [8.638, 3.799, 6.099], [2.546, 6.866, 8.799], [3.883, 5.871, 6.619], [1.753, 7.31, 5.901], [1.312, 5.689, 11.412], [6.78, 4.211, 11.82], [3.946, 0.799, 10.781], [9.83, 2.774, 5.598], [2.514, 5.866, 5.724], [5.71, 3.415, 8.072], [0.255, 2.189, 12.427], [0.486, 2.7, 10.906], [7.04, 8.724, 5.898], [6.323, 7.767, 10.025], [4.208, 2.122, 13.152], [8.46, 1.379, 8.079], [5.204, 3.91, 9.531], [8.87, 7.265, 14.294], [4.424, 7.41, 6.644], [8.707, 6.587, 17.209], [5.634, 8.903, 5.094], [7.547, 7.175, 10.945], [0.61, 2.812, 13.872], [9.16, 6.843, 7.437], [8.917, 5.226, 5.386], [3.119, 1.744, 9.736], [8.653, 7.362, 9.804], [3.354, 1.25, 6.575], [6.888, 8.104, 7.419], [1.043, 4.19, 10.933], [7.098, 3.296, 5.802], [4.581, 2.198, 6.063], [8.854, 0.055, 7.229], [4.744, 7.268, 11.87], [6.394, 3.38, 10.488], [1.863, 7.658, 7.521], [4.89, 6.758, 16.488], [1.525, 0.241, 18.341], [4.362, 0.724, 12.376], [8.114, 7.74, 5.151], [9.343, 1.394, 24.639], [8.279, 2.518, 14.4], [8.278, 3.141, 19.22], [6.534, 1.392, 24.689], [9.344, 4.896, 24.636], [2.737, 4.826, 20.848], [1.604, 3.143, 22.877], [4.099, 8.393, 24.64], [7.966, 5.109, 21.044], [10.554, 4.766, 20.709], [2.894, 6.345, 16.397], [10.638, 10.141, 24.266], [6.956, 4.017, 15.134], [6.191, 2.62, 16.458], [4.094, 1.399, 24.635], [8.29, 1.431, 21.114], [7.971, 1.394, 23.166], [0.373, 1.061, 20.798], [4.135, 6.642, 22.68], [6.642, 10.268, 20.034], [9.35, 8.395, 24.64], [10.24, 10.293, 16.518], [8.527, 8.287, 20.969], [4.091, 4.897, 24.64], [6.533, 4.892, 24.69], [4.129, 3.15, 22.68], [1.444, 4.984, 19.071], [5.388, 6.643, 24.266], [0.508, 8.843, 17.803], [2.722, 4.894, 23.164], [9.871, 2.856, 20.573], [9.399, 6.474, 20.486], [4.032, 3.192, 20.546], [6.854, 3.144, 22.876], [10.641, 6.643, 24.261], [4.208, 2.378, 16.059], [1.994, 4.842, 17.184], [0.423, 9.119, 19.864], [0.394, 3.083, 18.798], [9.38, 3.142, 22.682], [2.169, 10.318, 20.292], [10.209, 1.721, 17.354], [7.971, 4.894, 23.166], [6.85, 4.621, 19.403], [9.383, 10.142, 22.682], [1.284, 4.894, 24.687], [0.353, 6.659, 18.992], [9.336, 10.113, 20.595], [1.284, 1.392, 24.693], [6.54, 8.395, 24.691], [6.857, 10.142, 22.874], [5.383, 3.144, 24.264], [6.218, 6.447, 14.122], [1.959, 8.146, 16.633], [6.859, 6.645, 22.879], [5.391, 10.142, 24.264], [1.607, 10.144, 22.878], [4.134, 10.14, 22.683], [5.968, 2.764, 20.149], [9.384, 6.645, 22.68], [9.242, 8.081, 17.4], [2.726, 8.395, 23.166], [2.72, 1.394, 23.166], [8.986, 0.659, 18.777], [6.071, 4.425, 17.478], [1.61, 6.645, 22.872], [9.628, 5.652, 16.273], [10.634, 3.142, 24.266], [2.982, 1.506, 21.081], [7.975, 8.394, 23.167], [1.29, 8.392, 24.689], [2.817, 8.36, 20.999], [6.556, 1.437, 14.854], [6.007, 1.332, 17.922], [3.557, 7.565, 14.385], [7.284, 6.718, 16.423], [8.568, 0.295, 13.93], [10.237, 5.914, 14.381], [2.696, 5.655, 12.295], [10.397, 1.723, 14.85], [2.668, 9.253, 14.638], [6.09, 8.06, 16.36], [8.484, 2.358, 16.504], [3.057, 6.5, 18.808], [5.385, 9.46, 19.055], [3.939, 6.785, 20.426], [5.346, 4.62, 12.509], [1.409, 6.258, 14.89], [7.182, 1.416, 19.367], [3.82, 10.342, 19.009], [10.066, -0.056, 14.768], [3.707, 3.096, 14.497], [3.321, 10.157, 13.151], [0.864, 9.432, 14.214], [4.183, 4.857, 14.912], [3.326, -0.153, 15.981], [4.289, 6.031, 13.213], [6.832, -0.034, 13.931], [1.635, 2.027, 16.677], [3.097, 1.272, 17.435], [2.036, 3.331, 14.171], [9.98, 4.007, 14.129], [5.138, 5.163, 20.32], [5.987, 9.257, 17.484], [8.274, 6.01, 18.698], [6.05, 5.439, 15.832], [5.266, 7.875, 19.853], [3.42, 2.672, 18.721]]}, "run_times": ["melt and quench of 2 cells with the learned potential PET-MAD, 64 runs (180 atoms): 3,320 to 6,117 s each on 4 vCPUs (AMD EPYC, Intel Xeon).", "r²SCAN relaxation, 128 runs (180 atoms): 128 to 906 s each on 16 vCPUs (AMD EPYC, Intel Xeon).", "HSE06 single point, 4 runs (180 atoms): 454 to 671 s each on 16 vCPUs (AMD EPYC)."]}